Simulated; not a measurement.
{"formula": "La2MgPt4Zn3", "space_group": "P-4m2", "property": "orbital make-up of the electronic states", "method": {"name": "r²SCAN, with Löwdin's projections of the states", "program": "our DFT code", "known_error": "In our tests on 61 crystals, our DFT code and VASP agreed within 0.05 eV on a centre and 1 point on a share nine times in ten, but another choice of orbitals often changes a share by 10 to 60% of itself, and typically moves a centre by 0.1 eV, or by 0.3 for an early metal's d and 0.7 for a metal's p."}, "notes": ["Our DFT code projects the states on free atoms' orbitals, made orthogonal by Löwdin's method, and our own script averages over energy, so counts and shares are approximate.", "A shell's centre is the mean energy of the middle 80% of its filled states, over all its element's atoms, and its marks are the means around their 10% and 90% points. Its count includes its share of the bonds, so a formally empty shell has one too.", "In our tests against measurement (in arXiv:1505.05245 and arXiv:2007.11150), r²SCAN put the d states of Zn and Cd 1.6 to 3.2 eV too high.", "Energies are from the Fermi level, and states are counted down to −12 eV, or −17 for La 5d and Zn 3d. A shell may have gaps between its marks, so its centre is a mean and needn't be a level. Weight in a distant band can pull a mark far out, and the centre too.", "Densities of states are of both spins, and are converged to about 5%, except beside narrow peaks and in dips. Those at the Fermi level are averaged over about 0.1 eV, so beside a steep edge they take in its tail.", "The d shell of La is wide enough to take in part of the neighbours' states, so its weight in the filled states and at the Fermi level can be too high.", "The f shell of La is empty in the free atom, so its count is mixed in from other states, and its weight in the filled states and at the Fermi level depends much on the projection.", "These states are calculated without spin–orbit coupling, which would split Pt 5d."], "caution": "Some of these results are doubtful; see the notes after them.", "structure": {"cell": {"a": 4.193, "c": 11.123}, "sites": [["La", "2g", 0, 0.5, 0.262], ["Mg", "1a", 0, 0, 0], ["Pt", "1c", 0.5, 0.5, 0.5], ["Pt", "1d", 0, 0, 0.5], ["Pt", "2g", 0, 0.5, 0.8541], ["Zn", "1b", 0.5, 0.5, 0], ["Zn", "2g", 0, 0.5, 0.6267]], "relaxed_in": "r²SCAN", "starting_structure": "a calculated one from the Alexandria database"}, "values": {"filled_shells": {"La 5d": {"electrons_per_atom": 2.2, "centre_eV": -2.9, "lower_mark_eV": -6.1, "upper_mark_eV": -0.3}, "La 4f": {"electrons_per_atom": 0.2, "centre_eV": -2.29, "lower_mark_eV": -4.8, "upper_mark_eV": -0.2}, "Pt 5d": {"electrons_per_atom": 9.2, "centre_eV": -3.37, "lower_mark_eV": -5.1, "upper_mark_eV": -2.1}, "Zn 3d": {"electrons_per_atom": 9.9, "centre_eV": -7.38, "lower_mark_eV": -7.6, "upper_mark_eV": -6.7}}, "states_at_the_fermi_level_per_eV_per_atom": 0.41, "mean_states_per_eV_per_atom_in_ranges_from_the_fermi_level": {"−1.5 to 0 eV": 0.35, "−0.3 to 0 eV": 0.42, "0 to 0.3 eV": 0.46, "0 to 1.5 eV": 0.65}, "shares_at_the_fermi_level_percent": {"La 5d": 36, "Pt 5d": 15, "La 4f": 5, "Zn 3d": 1, "the rest": 43}, "states_at_the_fermi_level_per_eV_per_atom_of_its_element": {"La 5d": 0.74, "La 4f": 0.094, "Pt 5d": 0.16, "Zn 3d": 0.009}}, "ground_state": {"method": "r²SCAN", "program": "our DFT code", "energy_above_hull_meV_per_atom": 40, "magnetic_order": "none"}, "notes_on_the_results": {"notes": ["Within 1.5 eV of the Fermi level the density of states, per eV and atom and averaged over about 0.1 eV, is highest (0.95) at +0.90 eV. Within 1.5 eV of the Fermi level it is lowest (0.19) at −0.80 eV.", "The rest of the states lies in shells that aren't named, such as most elements' outer s, or in no orbital, as between the atoms. At the Fermi level it is so large that the named shells are a poor description. Most metals' empty p shells aren't projected on, so their neighbours' counts and shares take in part of that weight."]}, "run_times": {"this_property": ["Our DFT code, r²SCAN single point with density of states (10 atoms, 324 k-points, 1,536-point k-mesh for the density of states): 44 s on 16 vCPUs (AMD EPYC)."]}}